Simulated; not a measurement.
{"formula": "CoPuF6", "space_group": "R-3", "property": "Bader charges", "method": {"name": "r²SCAN+U (U = 2.3 eV on Co and 1 eV on Pu), with Bader's analysis of the density", "program": "our DFT code", "known_error": "In our tests on over 100 crystals, our DFT code's and VASP's mean charges of an element differed by 0.01 e in the median, and by about 0.3 e at most, in perchlorates, where our DFT code's match a calculation with all the electrons."}, "notes": ["A Bader charge is not an oxidation state: in a salt it's usually smaller, and in an alloy it also counts how the atoms share the space.", "Our own script averages the atoms' charges, and gives any maximum of the density on a bond between two like atoms of a non-metal or metalloid to those atoms.", "The values leave out spin–orbit coupling.", "The remaining notes are on the crystal's structure and ground state.", "In our tests on five chlorides and bromides, the gap in r²SCAN with a U was up to 1.5 eV too narrow. We have tested no fluoride, whose gap may be several eV too narrow.", "r²SCAN+U can choose the wrong magnetic order, or give one to a crystal that really has none."], "caution": "The crystal's structure or ground state is in some doubt; see the notes after the results.", "structure": {"cell": {"a": 5.3, "c": 15.072}, "sites": [["Co", "3a", 0, 0, 0], ["Pu", "3b", 0, 0, 0.5], ["F", "18f", 0.0102, 0.3728, 0.746]], "relaxed_in": "r²SCAN+U (U = 2.3 eV on Co and 1 eV on Pu)", "starting_structure": "a calculated one from the Alexandria database"}, "values": {"mean_charges_e": {"Co": 1.6, "Pu": 2.79, "F": -0.73}, "mean_basin_volumes_Å3": {"Co": 9.1, "Pu": 16.5, "F": 16.0}}, "ground_state": {"method": "r²SCAN+U", "program": "our DFT code", "energy_above_hull_meV_per_atom": 64, "magnetic_order": "ferrimagnetic"}, "notes_on_the_results": {"notes": ["The remaining notes are on the crystal's structure and ground state.", "The ground state's moments on plutonium are the spins alone, without the orbital moments that spin–orbit coupling brings. The real moments on plutonium, and their order, may be quite different, or they may vanish."]}, "run_times": {"this_property": ["Our DFT code, r²SCAN+U single point with Bader charges (8 atoms, 400 k-points, spin-polarised): 76 s on 4 vCPUs (Intel Xeon)."]}}